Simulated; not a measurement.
{"formula": "CsYbS2", "space_group": "R-3m", "property": "band gap", "method": {"name": "HSE06, without phonons or spin–orbit coupling", "program": "dft", "known_error": "We have no test on such magnets, and in our tests on 44 magnetic insulators of 3d metals HSE06 missed the measured gap by 0.7 eV on average."}, "notes": ["Whether the gap is direct is judged in the zone of the magnetic cell, which is twice as large as the crystal's primitive cell and folds its bands.", "HSE06 with spin–orbit coupling isn't set up here for magnets.", "Spin–orbit coupling, which is left out, splits a partly filled f shell, and may change this gap markedly.", "The remaining notes are on the crystal's structure and ground state.", "r²SCAN binds trivalent Yb too weakly, by about 0.6 eV for each Yb atom beyond its usual error, and divalent YbCl₂ by 0.4, in our tests against measurement. It also puts Yb's filled 4f levels too high, which narrows the gap of a compound of divalent Yb or closes it.", "r²SCAN+rVV10 can give a metal moments that are too large, or that the real one lacks, and can choose the wrong order."], "caution": "The crystal's structure or ground state is in some doubt; see the notes after the results.", "structure": {"cell": {"a": 4.036, "c": 23.775}, "sites": [["Cs", "3a", 0, 0, 0], ["Yb", "3b", 0, 0, 0.5], ["S", "6c", 0, 0, 0.2262]], "relaxed_in": "r²SCAN+rVV10", "starting_structure": "a calculated one from the Materials Project"}, "values": {"band_gap_eV": 2.26, "gap_type": "indirect", "least_direct_gap_eV": 2.4, "band_gap_with_spin_orbit_eV": null, "sizes_of_the_largest_moments_within_atomic_spheres_μB": {"Yb": 0.97}}, "ground_state": {"method": "r²SCAN+rVV10", "program": "dft", "energy_above_hull_meV_per_atom": 0, "band_gap_eV": 0.0, "band_gap_with_spin_orbit_eV": 0.0, "magnetic_order": "antiferromagnetic"}, "notes_on_the_results": {"notes": ["The structure was relaxed as a metal's, since r²SCAN+rVV10 leaves it no gap.", "The remaining notes are on the crystal's structure and ground state.", "With an open 4f shell on Yb, the crystal may really have a gap: in our tests r²SCAN left none in NaYbS₂, to which HSE06 gave 2.2 eV."]}, "run_times": {"this_property": ["HSE06 single point with band energies, 2 runs (8 atoms, 80 k-points, spin-polarised): 11 min (bands at 3 k-points) and 11 min (bands at 5 k-points) on 16 vCPUs (AMD EPYC)."]}}